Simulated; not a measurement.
{"series": "the reactions of one bond (at Si134–O83, one of the stack's own Si–O bonds) in a stack of amorphous HfO₂ on amorphous SiO₂, by the reagent", "what_changes": "the reagent", "about": "These values are gathered from the members' own records, and the series may have further members that aren't given here. A pair of members is compared in the methods that have both. The methods disagree on it if two put it in opposite orders, each by more than any stated margin, and it's otherwise too close to tell if one is within that margin. Signs are counted likewise. A percentage is null where the mean size is within the margin. Agreement between methods doesn't show that they're right.", "quantities": [{"quantity": "the barrier from the start, in eV", "methods_and_checks": ["Plane-wave PAW DFT, with waves that fade out about a cutoff of 510 eV and end at 561, the one k-point (¼, ¼, ¼) and 0.01 eV of Gaussian smearing. A learned potential proposed each route, and r²SCAN and HSE06 each relaxed its ends and its elastic band, unless a member's note says otherwise. The other hybrids are single points on HSE06's path, and the other functionals on r²SCAN's. Each member has its own lowest route, so the partner atoms can differ, as well as what the series changes. A route has a start and an end. Each is this route's own local minimum, with the reactants or the products side by side, and their lowest form can lie well under it. Against 10 measured activation energies of H₂'s reaction with dangling bonds and of the H's loss, with zero-point terms, HSE06 was 0.35 eV off on average (16% of their size). That missed our marks, but beat predicting no change between like cases. The others' mean misses were: HISS 0.36 eV (17%), r²SCAN 0.39 eV (18%). At the Si and Ge of a channel, its barriers counted from H₂ in the gas were on average 0.33 eV too low (21%), and its energies to free an H atom 0.48 eV too high (18%). Some of the measured barriers count from H₂ dissolved in the oxide, which could move that first error by 0.1 eV (6%) either way. Those are all in Si, SiGe, SiC or SiO₂, and no other material's, passivant's or step's energy was checked."], "members": [{"member": "HF", "note": "The step is Si–O + HF → Si–F + H–O. In HSE06 and r²SCAN the program warned that an end may lie above its minimum, which would make the barrier from it too low. In HSE06 the path from the end has to climb at least 1.37 eV out of a well past the top, which is more than its barrier. So no rate is given that way. In HSE06 the path passes a well of at least 1.37 eV, so it is more than one step, and only one of its tops was climbed. In HSE06 the path dips at least 0.48 eV under its start on that side of the top, so the barrier from that dip is higher. In r²SCAN the path from the end has to climb at least 1.32 eV out of a well past the top, which is more than its barrier. So no rate is given that way. In r²SCAN the path passes a well of at least 1.32 eV, so it is more than one step, and only one of its tops was climbed. In r²SCAN the path dips at least 0.35 eV under its start on that side of the top, so the barrier from that dip is higher.", "HSE06": 1.33, "HISS": 1.34, "r²SCAN": 1.3, "r²SCAN+rVV10": 1.29, "RPBE": 1.57}, {"member": "H₂", "note": "The step is Si–O + H₂ → Si–H + H–O. In r²SCAN another route's end, with the products placed otherwise, lies 1.14 eV under this one's, so the barrier from there is that much higher.", "HSE06": 3.99, "HISS": 4.16, "r²SCAN": 3.96, "r²SCAN+rVV10": 3.93, "RPBE": 3.86}, {"member": "H₂O", "note": "The step is Si–O + H₂O → Si–OH + H–O. The two paths differ in whether Hf1–O226 and Hf19–O226 change, so some of the functionals' spread may come from that.", "HSE06": 3.81, "HISS": 3.94, "r²SCAN": 3.55, "r²SCAN+rVV10": 3.51, "RPBE": 3.64}, {"member": "an H atom", "note": "The step is Si–O + a free H atom → Si• + H–O. In HSE06 and r²SCAN the step between the relaxed ends differs from its name, as O51–Si134 also forms. In HSE06 and r²SCAN the program warned that the band's images may be in different electronic states. In HSE06 and r²SCAN the program warned that an end may lie above its minimum, which would make the barrier from it too low. In HSE06 the path passes a well of at least 1.23 eV, so it is more than one step, and only one of its tops was climbed. In HSE06 the path dips at least 1.23 eV under its end on that side of the top, so the barrier from that dip is higher. In r²SCAN the path passes a well of at least 0.32 eV, so it is more than one step, and only one of its tops was climbed. In r²SCAN the path dips at least 0.32 eV under its end on that side of the top, so the barrier from that dip is higher. The two paths differ in whether Hf9–O204 changes, so some of the functionals' spread may come from that.", "HSE06": 1.87, "HISS": 2.13, "LC-ωPBE": 2.21, "r²SCAN": 1.96, "r²SCAN+rVV10": 1.95, "RPBE": 1.68}], "agreement": {"margin": 0.05, "all methods": {"on_each_member's_sign": {"agree": 4, "disagree": 0}, "on_each_pair's_order": {"agree": 6, "disagree": 0}}, "HISS against HSE06": {"on_each_member's_sign": {"agree": 4, "disagree": 0}, "on_each_pair's_order": {"agree": 6, "disagree": 0}, "mean_difference": 0.142, "mean_absolute_difference_as_percent_of_the_mean_size": 5.2, "mean_absolute_difference_in_changes_between_members_as_percent_of_their_mean_size": 8.0}, "r²SCAN against HSE06": {"on_each_member's_sign": {"agree": 4, "disagree": 0}, "on_each_pair's_order": {"agree": 6, "disagree": 0}, "mean_difference": -0.0575, "mean_absolute_difference_as_percent_of_the_mean_size": 3.7, "mean_absolute_difference_in_changes_between_members_as_percent_of_their_mean_size": 10.6}, "r²SCAN+rVV10 against HSE06": {"on_each_member's_sign": {"agree": 4, "disagree": 0}, "on_each_pair's_order": {"agree": 6, "disagree": 0}, "mean_difference": -0.08, "mean_absolute_difference_as_percent_of_the_mean_size": 4.4, "mean_absolute_difference_in_changes_between_members_as_percent_of_their_mean_size": 11.7}, "RPBE against HSE06": {"on_each_member's_sign": {"agree": 4, "disagree": 0}, "on_each_pair's_order": {"agree": 6, "disagree": 0}, "mean_difference": -0.0625, "mean_absolute_difference_as_percent_of_the_mean_size": 6.6, "mean_absolute_difference_in_changes_between_members_as_percent_of_their_mean_size": 13.4}}}, {"quantity": "the reverse barrier, in eV", "methods_and_checks": ["Plane-wave PAW DFT, with waves that fade out about a cutoff of 510 eV and end at 561, the one k-point (¼, ¼, ¼) and 0.01 eV of Gaussian smearing. A learned potential proposed each route, and r²SCAN and HSE06 each relaxed its ends and its elastic band, unless a member's note says otherwise. The other hybrids are single points on HSE06's path, and the other functionals on r²SCAN's. Each member has its own lowest route, so the partner atoms can differ, as well as what the series changes. A route has a start and an end. Each is this route's own local minimum, with the reactants or the products side by side, and their lowest form can lie well under it. Against 10 measured activation energies of H₂'s reaction with dangling bonds and of the H's loss, with zero-point terms, HSE06 was 0.35 eV off on average (16% of their size). That missed our marks, but beat predicting no change between like cases. The others' mean misses were: HISS 0.36 eV (17%), r²SCAN 0.39 eV (18%). At the Si and Ge of a channel, its barriers counted from H₂ in the gas were on average 0.33 eV too low (21%), and its energies to free an H atom 0.48 eV too high (18%). Some of the measured barriers count from H₂ dissolved in the oxide, which could move that first error by 0.1 eV (6%) either way. Those are all in Si, SiGe, SiC or SiO₂, and no other material's, passivant's or step's energy was checked."], "members": [{"member": "HF", "note": "The step is Si–O + HF → Si–F + H–O. In HSE06 and r²SCAN the program warned that an end may lie above its minimum, which would make the barrier from it too low. In HSE06 the path from the end has to climb at least 1.37 eV out of a well past the top, which is more than its barrier. So no rate is given that way. In HSE06 the path passes a well of at least 1.37 eV, so it is more than one step, and only one of its tops was climbed. In HSE06 the path dips at least 0.48 eV under its start on that side of the top, so the barrier from that dip is higher. In r²SCAN the path from the end has to climb at least 1.32 eV out of a well past the top, which is more than its barrier. So no rate is given that way. In r²SCAN the path passes a well of at least 1.32 eV, so it is more than one step, and only one of its tops was climbed. In r²SCAN the path dips at least 0.35 eV under its start on that side of the top, so the barrier from that dip is higher.", "HSE06": 0.12, "HISS": 0.16, "r²SCAN": 0.12, "r²SCAN+rVV10": 0.12, "RPBE": 0.06}, {"member": "H₂", "note": "The step is Si–O + H₂ → Si–H + H–O. In r²SCAN another route's end, with the products placed otherwise, lies 1.14 eV under this one's, so the barrier from there is that much higher.", "HSE06": 1.03, "HISS": 1.08, "r²SCAN": 0.94, "r²SCAN+rVV10": 0.93, "RPBE": 1.0}, {"member": "H₂O", "note": "The step is Si–O + H₂O → Si–OH + H–O. The two paths differ in whether Hf1–O226 and Hf19–O226 change, so some of the functionals' spread may come from that.", "HSE06": 1.0, "HISS": 1.03, "r²SCAN": 0.98, "r²SCAN+rVV10": 0.96, "RPBE": 1.15}], "agreement": {"margin": 0.05, "all methods": {"on_each_member's_sign": {"agree": 3, "disagree": 0}, "on_each_pair's_order": {"agree": 2, "disagree": 0, "too_close_to_tell": 1}}, "HISS against HSE06": {"on_each_member's_sign": {"agree": 3, "disagree": 0}, "on_each_pair's_order": {"agree": 2, "disagree": 0, "too_close_to_tell": 1}, "mean_difference": 0.04, "mean_absolute_difference_as_percent_of_the_mean_size": 5.6, "mean_absolute_difference_in_changes_between_members_as_percent_of_their_mean_size": 2.2}, "r²SCAN against HSE06": {"on_each_member's_sign": {"agree": 3, "disagree": 0}, "on_each_pair's_order": {"agree": 2, "disagree": 0, "too_close_to_tell": 1}, "mean_difference": -0.0367, "mean_absolute_difference_as_percent_of_the_mean_size": 5.1, "mean_absolute_difference_in_changes_between_members_as_percent_of_their_mean_size": 9.9}, "r²SCAN+rVV10 against HSE06": {"on_each_member's_sign": {"agree": 3, "disagree": 0}, "on_each_pair's_order": {"agree": 2, "disagree": 0, "too_close_to_tell": 1}, "mean_difference": -0.0467, "mean_absolute_difference_as_percent_of_the_mean_size": 6.5, "mean_absolute_difference_in_changes_between_members_as_percent_of_their_mean_size": 11.0}, "RPBE against HSE06": {"on_each_member's_sign": {"agree": 3, "disagree": 0}, "on_each_pair's_order": {"agree": 2, "disagree": 0, "too_close_to_tell": 1}, "mean_difference": 0.02, "mean_absolute_difference_as_percent_of_the_mean_size": 11.2, "mean_absolute_difference_in_changes_between_members_as_percent_of_their_mean_size": 23.1}}}, {"quantity": "the reaction energy, in eV", "methods_and_checks": ["Plane-wave PAW DFT, with waves that fade out about a cutoff of 510 eV and end at 561, the one k-point (¼, ¼, ¼) and 0.01 eV of Gaussian smearing. A learned potential proposed each route, and r²SCAN and HSE06 each relaxed its ends and its elastic band, unless a member's note says otherwise. The other hybrids are single points on HSE06's path, and the other functionals on r²SCAN's. Each member has its own lowest route, so the partner atoms can differ, as well as what the series changes. A route has a start and an end. Each is this route's own local minimum, with the reactants or the products side by side, and their lowest form can lie well under it. Against 10 measured activation energies of H₂'s reaction with dangling bonds and of the H's loss, with zero-point terms, HSE06 was 0.35 eV off on average (16% of their size). That missed our marks, but beat predicting no change between like cases. The others' mean misses were: HISS 0.36 eV (17%), r²SCAN 0.39 eV (18%). At the Si and Ge of a channel, its barriers counted from H₂ in the gas were on average 0.33 eV too low (21%), and its energies to free an H atom 0.48 eV too high (18%). Some of the measured barriers count from H₂ dissolved in the oxide, which could move that first error by 0.1 eV (6%) either way. Those are all in Si, SiGe, SiC or SiO₂, and no other material's, passivant's or step's energy was checked."], "members": [{"member": "HF", "note": "The step is Si–O + HF → Si–F + H–O. In HSE06 and r²SCAN the program warned that an end may lie above its minimum, which would make the barrier from it too low. In HSE06 the path from the end has to climb at least 1.37 eV out of a well past the top, which is more than its barrier. So no rate is given that way. In HSE06 the path passes a well of at least 1.37 eV, so it is more than one step, and only one of its tops was climbed. In HSE06 the path dips at least 0.48 eV under its start on that side of the top, so the barrier from that dip is higher. In r²SCAN the path from the end has to climb at least 1.32 eV out of a well past the top, which is more than its barrier. So no rate is given that way. In r²SCAN the path passes a well of at least 1.32 eV, so it is more than one step, and only one of its tops was climbed. In r²SCAN the path dips at least 0.35 eV under its start on that side of the top, so the barrier from that dip is higher.", "HSE06": 1.21, "HISS": 1.19, "r²SCAN": 1.19, "r²SCAN+rVV10": 1.17, "RPBE": 1.51}, {"member": "H₂", "note": "The step is Si–O + H₂ → Si–H + H–O. In r²SCAN another route's end, with the products placed otherwise, lies 1.14 eV under this one's, so the barrier from there is that much higher.", "HSE06": 2.95, "HISS": 3.08, "r²SCAN": 3.02, "r²SCAN+rVV10": 3.0, "RPBE": 2.85}, {"member": "H₂O", "note": "The step is Si–O + H₂O → Si–OH + H–O. The two paths differ in whether Hf1–O226 and Hf19–O226 change, so some of the functionals' spread may come from that.", "HSE06": 2.81, "HISS": 2.91, "r²SCAN": 2.57, "r²SCAN+rVV10": 2.55, "RPBE": 2.49}], "agreement": {"margin": 0.05, "all methods": {"on_each_member's_sign": {"agree": 3, "disagree": 0}, "on_each_pair's_order": {"agree": 3, "disagree": 0}}, "HISS against HSE06": {"on_each_member's_sign": {"agree": 3, "disagree": 0}, "on_each_pair's_order": {"agree": 3, "disagree": 0}, "mean_difference": 0.07, "mean_absolute_difference_as_percent_of_the_mean_size": 3.6, "mean_absolute_difference_in_changes_between_members_as_percent_of_their_mean_size": 8.6}, "r²SCAN against HSE06": {"on_each_member's_sign": {"agree": 3, "disagree": 0}, "on_each_pair's_order": {"agree": 3, "disagree": 0}, "mean_difference": -0.0633, "mean_absolute_difference_as_percent_of_the_mean_size": 4.7, "mean_absolute_difference_in_changes_between_members_as_percent_of_their_mean_size": 17.8}, "r²SCAN+rVV10 against HSE06": {"on_each_member's_sign": {"agree": 3, "disagree": 0}, "on_each_pair's_order": {"agree": 3, "disagree": 0}, "mean_difference": -0.0833, "mean_absolute_difference_as_percent_of_the_mean_size": 5.0, "mean_absolute_difference_in_changes_between_members_as_percent_of_their_mean_size": 17.8}, "RPBE against HSE06": {"on_each_member's_sign": {"agree": 3, "disagree": 0}, "on_each_pair's_order": {"agree": 3, "disagree": 0}, "mean_difference": -0.04, "mean_absolute_difference_as_percent_of_the_mean_size": 10.3, "mean_absolute_difference_in_changes_between_members_as_percent_of_their_mean_size": 35.6}}}, {"quantity": "the top's height over the separated reactants, with the site neutral, any molecule in the gas and any carrier at the band edge of amorphous HfO₂, in eV", "methods_and_checks": ["Plane-wave PAW DFT, with waves that fade out about a cutoff of 510 eV and end at 561, the one k-point (¼, ¼, ¼) and 0.01 eV of Gaussian smearing. A learned potential proposed each route, and r²SCAN and HSE06 each relaxed its ends and its elastic band, unless a member's note says otherwise. The other hybrids are single points on HSE06's path, and the other functionals on r²SCAN's. Each member has its own lowest route, so the partner atoms can differ, as well as what the series changes. A route has a start and an end. Each is this route's own local minimum, with the reactants or the products side by side, and their lowest form can lie well under it. Against 10 measured activation energies of H₂'s reaction with dangling bonds and of the H's loss, with zero-point terms, HSE06 was 0.35 eV off on average (16% of their size). That missed our marks, but beat predicting no change between like cases. The others' mean misses were: HISS 0.36 eV (17%), r²SCAN 0.39 eV (18%). At the Si and Ge of a channel, its barriers counted from H₂ in the gas were on average 0.33 eV too low (21%), and its energies to free an H atom 0.48 eV too high (18%). Some of the measured barriers count from H₂ dissolved in the oxide, which could move that first error by 0.1 eV (6%) either way. Those are all in Si, SiGe, SiC or SiO₂, and no other material's, passivant's or step's energy was checked."], "members": [{"member": "HF", "note": "The step is Si–O + HF → Si–F + H–O. In HSE06 and r²SCAN the program warned that an end may lie above its minimum, which would make the barrier from it too low. In HSE06 the path from the end has to climb at least 1.37 eV out of a well past the top, which is more than its barrier. So no rate is given that way. In HSE06 the path passes a well of at least 1.37 eV, so it is more than one step, and only one of its tops was climbed. In HSE06 the path dips at least 0.48 eV under its start on that side of the top, so the barrier from that dip is higher. In r²SCAN the path from the end has to climb at least 1.32 eV out of a well past the top, which is more than its barrier. So no rate is given that way. In r²SCAN the path passes a well of at least 1.32 eV, so it is more than one step, and only one of its tops was climbed. In r²SCAN the path dips at least 0.35 eV under its start on that side of the top, so the barrier from that dip is higher.", "HSE06": 1.44, "HISS": 1.44, "r²SCAN": 1.21, "r²SCAN+rVV10": 1.04, "RPBE": 1.94}, {"member": "H₂", "note": "The step is Si–O + H₂ → Si–H + H–O. In r²SCAN another route's end, with the products placed otherwise, lies 1.14 eV under this one's, so the barrier from there is that much higher.", "HSE06": 4.08, "HISS": 4.22, "r²SCAN": 3.96, "r²SCAN+rVV10": 3.81, "RPBE": 4.16}, {"member": "H₂O", "note": "The step is Si–O + H₂O → Si–OH + H–O. The two paths differ in whether Hf1–O226 and Hf19–O226 change, so some of the functionals' spread may come from that.", "HSE06": 3.51, "HISS": 3.58, "r²SCAN": 3.21, "r²SCAN+rVV10": 2.92, "RPBE": 4.01}, {"member": "an H atom", "note": "The step is Si–O + a free H atom → Si• + H–O. In HSE06 and r²SCAN the step between the relaxed ends differs from its name, as O51–Si134 also forms. In HSE06 and r²SCAN the program warned that the band's images may be in different electronic states. In HSE06 and r²SCAN the program warned that an end may lie above its minimum, which would make the barrier from it too low. In HSE06 the path passes a well of at least 1.23 eV, so it is more than one step, and only one of its tops was climbed. In HSE06 the path dips at least 1.23 eV under its end on that side of the top, so the barrier from that dip is higher. In r²SCAN the path passes a well of at least 0.32 eV, so it is more than one step, and only one of its tops was climbed. In r²SCAN the path dips at least 0.32 eV under its end on that side of the top, so the barrier from that dip is higher. The two paths differ in whether Hf9–O204 changes, so some of the functionals' spread may come from that.", "HSE06": 2.01, "HISS": 2.25, "LC-ωPBE": 2.35, "r²SCAN": 1.92, "r²SCAN+rVV10": 1.83, "RPBE": 1.95}], "agreement": {"margin": 0.05, "all methods": {"on_each_member's_sign": {"agree": 4, "disagree": 0}, "on_each_pair's_order": {"agree": 5, "disagree": 0, "too_close_to_tell": 1}}, "HISS against HSE06": {"on_each_member's_sign": {"agree": 4, "disagree": 0}, "on_each_pair's_order": {"agree": 6, "disagree": 0}, "mean_difference": 0.113, "mean_absolute_difference_as_percent_of_the_mean_size": 4.1, "mean_absolute_difference_in_changes_between_members_as_percent_of_their_mean_size": 8.4}, "r²SCAN against HSE06": {"on_each_member's_sign": {"agree": 4, "disagree": 0}, "on_each_pair's_order": {"agree": 6, "disagree": 0}, "mean_difference": -0.185, "mean_absolute_difference_as_percent_of_the_mean_size": 6.7, "mean_absolute_difference_in_changes_between_members_as_percent_of_their_mean_size": 7.9}, "r²SCAN+rVV10 against HSE06": {"on_each_member's_sign": {"agree": 4, "disagree": 0}, "on_each_pair's_order": {"agree": 6, "disagree": 0}, "mean_difference": -0.36, "mean_absolute_difference_as_percent_of_the_mean_size": 13.0, "mean_absolute_difference_in_changes_between_members_as_percent_of_their_mean_size": 14.4}, "RPBE against HSE06": {"on_each_member's_sign": {"agree": 4, "disagree": 0}, "on_each_pair's_order": {"agree": 5, "disagree": 0, "too_close_to_tell": 1}, "mean_difference": 0.255, "mean_absolute_difference_as_percent_of_the_mean_size": 10.3, "mean_absolute_difference_in_changes_between_members_as_percent_of_their_mean_size": 22.3}}}]}